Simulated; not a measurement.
{"series": "Crystals of M2(C5H8N3)2(Me)4 (C5H8N3 is C1CN2CC[N-]C2=N1; Me is [CH3-])", "what_changes": "the metal M, or the crystal's form", "about": "These values are gathered from the members' own records, and the series may have further members that aren't given here. A pair of members is compared in the methods that have both. The methods disagree on it if two put it in opposite orders, each by more than any stated margin, and it's otherwise too close to tell if one is within that margin. Signs are counted likewise. A percentage is null where the mean size is within the margin. Agreement between methods doesn't show that they're right.", "quantities": [{"quantity": "the static energy of sublimation, in kJ/mol", "methods_and_checks": ["Plane-wave PAW DFT in VASP 6.6.1, at 520 eV, without spin–orbit coupling. rev-vdW-DF2 relaxed the crystal, with its cell and in its starting symmetry unless a mode at Γ proved clearly unstable, and the free molecule. r²SCAN-D4, r²SCAN+rVV10 and, in all but the dearest crystals, PBE0-D4 are single points on those structures. The compound is taken to stay this crystal and to evaporate whole: melting, other crystal forms, the loss of a ligand and decomposition weren't calculated, so a value doesn't show that it can be sublimed. In a check against measurements, rev-vdW-DF2 met our marks for enthalpies and temperatures, but missed our mark for changes between like compounds. They're mostly halides, carbonyls, cyclopentadienyls and β-diketonates, with no amide or alkoxide. Some vibrations, single points and gases' shapes were redone after its first scores. On 69 measured crystals the enthalpy's mean error was 13% in rev-vdW-DF2, 13% in r²SCAN-D4, 19% in r²SCAN+rVV10 and 11% in PBE0-D4, with biases of +8%, +3%, +17% and +3%. Part of that is the measurements', as two of one compound differ by 13% on average, in the 39 that have several. In rev-vdW-DF2 the change between 92 like pairs was off by 14 kJ/mol (81% of its mean size), with the right sign in 40 of the 53 changes of 10 kJ/mol or more. On 29, the kelvins at which a measured pressure is reached were off by 8%, 12%, 8% and 12%, in that order of methods, and the pressures by a mean 1.0, 1.6, 1.0 and 1.7 powers of ten. For the 16 metal-organics, hypothetical packings included, log10 of the calculated pressure over the measured one averaged +1.2, +1.9, +0.1 and +2.4, and 9 M(acac)3's entropies of sublimation were 12 to 20% too high, which r²SCAN+rVV10's high enthalpies offset. Hypothetical packings were off by 24% in 25 enthalpies and 15% in 6 temperatures, in rev-vdW-DF2. The worst temperature, ZrBr4's, was off by -44%."], "members": [{"member": "Al2(C5H8N3)2(Me)4 in P-1, COD 7004392", "rev-vdW-DF2": 152.9, "r²SCAN-D4": 140.3, "r²SCAN+rVV10": 157.6, "PBE0-D4": 133.9}, {"member": "Ga2(C5H8N3)2(Me)4 in P-1, hypothetical, packed as its analogue in COD 7004392", "rev-vdW-DF2": 144.3, "r²SCAN-D4": 138.2, "r²SCAN+rVV10": 151.8, "PBE0-D4": 136.9}], "agreement": {"margin": 2.0, "all methods": {"on_each_member's_sign": {"agree": 2, "disagree": 0}, "on_each_pair's_order": {"agree": 0, "disagree": 1}}, "r²SCAN-D4 against rev-vdW-DF2": {"on_each_member's_sign": {"agree": 2, "disagree": 0}, "on_each_pair's_order": {"agree": 1, "disagree": 0}, "mean_difference": -9.35, "mean_absolute_difference_as_percent_of_the_mean_size": 6.3, "mean_absolute_difference_in_changes_between_members_as_percent_of_their_mean_size": 75.6}, "r²SCAN+rVV10 against rev-vdW-DF2": {"on_each_member's_sign": {"agree": 2, "disagree": 0}, "on_each_pair's_order": {"agree": 1, "disagree": 0}, "mean_difference": 6.1, "mean_absolute_difference_as_percent_of_the_mean_size": 4.1, "mean_absolute_difference_in_changes_between_members_as_percent_of_their_mean_size": 32.6}, "PBE0-D4 against rev-vdW-DF2": {"on_each_member's_sign": {"agree": 2, "disagree": 0}, "on_each_pair's_order": {"agree": 0, "disagree": 1}, "mean_difference": -13.2, "mean_absolute_difference_as_percent_of_the_mean_size": 8.9, "mean_absolute_difference_in_changes_between_members_as_percent_of_their_mean_size": 134.9}}}]}